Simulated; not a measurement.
{"formula": "AgMgGaF6", "space_group": "P-31c", "property": "point defect", "of": {"defect": "Cr on Mg's site"}, "method": {"name": "r²SCAN supercell at one k-point, searched from several starting structures in PBEsol, corrected for its size, and set against HSE06's band edges", "program": "VASP 6.6.1, with our DFT code for the band edges and the permittivity, and pydefect 0.10.1 for the correction", "known_error": "Twenty-nine levels of Ti to Cu, nearly all in tetrahedral semiconductors, were 0.2 eV from measured ones on average, but both in gaps of over 3.5 eV were 0.8 too high; formation energies were 0.5 eV off for Schottky and Frenkel pairs, nearly all in halides, and a like calculation of neutral oxygen vacancies was 0.8 eV off."}, "notes": ["Only the nearest neighbours are listed, so longer bonds may be left out.", "The remaining notes are on the crystal's structure and ground state.", "r²SCAN puts Cu's and Ag's filled d levels too high, so such a compound's gap is typically 1 to 2 eV too narrow, and can close."], "caution": "Some of these results are doubtful; see the notes after them.", "structure": {"cell": {"a": 5.202, "c": 10.284}, "sites": [["Ag", "2b", 0, 0, 0], ["Mg", "2c", "1/3", "2/3", 0.25], ["Ga", "2d", "2/3", "1/3", 0.25], ["F", "12i", 0.0132, 0.3806, 0.6482]], "relaxed_in": "r²SCAN", "starting_structure": "a calculated one from the Alexandria database"}, "values": {"stable_charges": null, "transition_levels": null, "formation_energy_with_fermi_level_at_valence_band_top_eV": null, "formation_energy_with_fermi_level_in_mid_gap_eV": null}, "ground_state": {"method": "r²SCAN", "program": "our DFT code", "energy_above_hull_meV_per_atom": 28, "magnetic_order": "none"}, "notes_on_the_results": {"notes": ["Charges from +4 to 0 were calculated, in a supercell of 72 atoms whose images lie 10.3 Å apart. There, at one mean-value k-point, away from Γ, VASP relaxed 28 defect structures with PBEsol, and then, with r²SCAN, the best at each charge that the defect held. A relaxation stops, often at its first step in the second functional, once it is predicted to gain under 4 meV more in the first or 8 meV in the second, and that gain is counted. One that runs out of steps may have up to 50 meV left. The size correction (after Kumagai and Oba) uses a static permittivity of 5.6.", "The band edges are HSE06's, by our DFT code, 4.6 eV apart. Aligned by the mean electrostatic potential, HSE06's valence-band top lies 1.13 eV below r²SCAN's, and its conduction-band bottom 0.55 eV above r²SCAN's, whose gap is 2.88 eV with the supercell's settings. Unless it is said below, a deep level stays put while those edges move, so its depth changes by that edge's shift.", "The defect's levels aren't settled, since at a charge of +4, +3, +2 and +1 a run didn't finish or didn't settle.", "The study goes on without counting those runs of the defect, so none of the numbers below is settled. That leaves no calculated state at a charge of +4, +3 and +2, though one there may be stable. It may lie far lower, so any formation energy below may be far too high, and any charge beyond those that were calculated is a guess. As the Fermi level rises through the gap, the defect's charge goes from +1 to 0. (+1/0) lies 3.10 eV above the valence-band top and 1.46 eV below the conduction-band bottom.", "At a charge of +1, with three unpaired electrons and 97% of the atoms' spin on one Cr, it has 6 F at 1.92 Å, where Mg had 6 F at 1.99 Å. At a charge of 0, with four unpaired electrons and 98% of the atoms' spin on one Cr, it has 6 F at 1.99 to 2.28 Å, where Mg had 6 F at 1.99 Å.", "Formation energy, not settled: 1.38 eV with the Fermi level in mid-gap (−0.90 eV at the valence-band top and 2.20 eV at the conduction-band bottom), under the conditions of growth that favour the defect most, with chemical potentials, counted from the elements at 0 K, of −5.02 eV for Cr and −6.57 eV for Mg, in equilibrium with solid GaF₃ from the Materials Project, solid Ag₂MgGaF₇ (structure by analogy), solid Ag₂F from the Materials Project and solid CrF₃ from the Materials Project. Where the energy is below zero, the defect would form until it had moved the Fermi level. These energies put the crystal 28 meV per atom above its competing phases of other formulas, which is within the functional's error, so it is taken as level with them, which narrows the chemical potentials' range or fixes them.", "At a charge of 0 the defect can capture a hole from the valence-band top, which frees 3.10 eV. Its luminescence isn't settled, since its levels aren't, so these numbers are only for information. The atoms then move, by 3.7 amu^½ Å in mass-weighted distance, and give 1.87 eV to phonons, so the emission peaks at 1.24 eV. Of that relaxation, 0.45 eV is the correction for the cell's size, mostly for the ions' polarisation beyond it. The motion and its forces are only those within the cell. By the forces that set off that motion, the phonons' mean energy is 35 meV, and so the Huang–Rhys factor is 54. That makes the band 0.60 eV wide at half its height in the cold, and 0.78 eV at 300 K. The two states' parabolas cross 0.20 eV up, which is the classical barrier to capture without light. Any error in HSE06's gap passes into these energies.", "At a charge of +4, +3, +2, +1 and 0 at least one starting structure didn't settle, or rearranged the whole cell, and is left out. Where Cr has a partly filled d or f shell, its levels are less sure, since r²SCAN misplaces such a shell. No run was made at a negative charge, since the search stops where PBEsol shows no level of the defect's own for more electrons, so such a state isn't ruled out."]}, "run_times": {"this_property": ["Our DFT code, r²SCAN single point, 2 runs (18 atoms): 8 s (48 k-points) and 14 s (196 k-points) on 4 vCPUs (AMD EPYC).", "Our DFT code, HSE06 single point with band energies (18 atoms, 48 k-points, bands at 2 k-points): 78 s on 16 vCPUs (Intel Xeon).", "Our DFT code, r²SCAN single point with band energies (18 atoms, 108 k-points, bands at 4 k-points): 12 s on 4 vCPUs (AMD EPYC).", "Our DFT code, r²SCAN DFPT Γ-point phonons, permittivity and Born charges with their ground state (18 atoms, 75 k-points, further k-points of its own for the field's response): 42 s on 16 vCPUs (AMD EPYC).", "pydefect, finite-size charge corrections, 15 runs: 2 to 3 s each on 4 vCPUs, summing to 35 s.", "Its runs, timed or not, include those on the perfect crystal, and any on an element, but not those behind its hull of competing phases."]}}